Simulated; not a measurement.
{"formula": "SrFePdAs2", "space_group": "I-4m2", "property": "magnetic ground state among collinear orders", "method": {"name": "r²SCAN", "program": "dft", "known_error": "On metals of V to Ni other than oxides and halides in our tests, it told rightly whether a magnet has a net moment or is an antiferromagnet in 82 of 96, made strong magnets' net moments 14% too large on average, and gave moments to 13 of 22 that have no magnetic order. Its competing phases and elements may have used any of our builds. Put on one zero, their energies agreed within 0.13 meV per atom in nine of ten, but about one magnetic run in fifty ended in another state."}, "notes": ["The moments are spins alone, and a site's is that within a sphere whose radius is about 0.4 of its atom's shortest bond.", "r²SCAN puts the magnetic metals Cr, Fe and Co too low in energy beside many of their compounds, so one that has been made can seem unstable, most of all where that element is among its competing phases.", "Plain r²SCAN's moments in the antiferromagnetic metals that we tested were about right where the measured ones are large, but 1 to 2 μB too high where those are about 2 μB or less. Plain r²SCAN also gives moments, small or large, to many metals that have no magnetic order."], "caution": "Some of these results are doubtful; see the notes after them.", "values": {"magnetic_order": "antiferromagnetic", "kind_of_order_is_decided_in_this_method": true, "net_moment_μB_per_formula_unit": 0.0, "site_moments_μB": {"Fe": [2.9, -2.9]}, "list_of_orders": [{"order": "the ground state's order (spins opposed in all of the Fe–Fe pairs at 4.21 Å and half at 6.35 Å)", "energy_meV_per_magnetic_atom": -126}, {"order": "parallel spins", "energy_meV_per_magnetic_atom": 0}, {"order": "spins opposed in half of the Fe–Fe pairs at 4.21 Å and half at 6.35 Å", "energy_meV_per_magnetic_atom": 6.7}, {"order": "spins opposed in none of the Fe–Fe pairs at 4.21 Å and all at 6.35 Å", "energy_meV_per_magnetic_atom": 28}]}, "structure": {"cell": {"a": 4.176, "c": 11.619}, "sites": [["Sr", "2a", 0, 0, 0], ["Fe", "2c", 0, 0.5, 0.25], ["Pd", "2d", 0, 0.5, 0.75], ["As", "4e", 0, 0, 0.3635]], "relaxed_in": "r²SCAN", "starting_structure": "a calculated one from the Open Quantum Materials Database"}, "ground_state": {"method": "r²SCAN", "program": "dft", "energy_above_hull_meV_per_atom": 40}, "notes_on_the_results": {"notes": ["By their coarse meshes of k-points, the list's energies can be several meV off.", "Spins are opposed in all of the Fe–Fe pairs at 4.18 Å and in none at 5.91 Å. The spins form alternating (110) layers, 3.0 Å apart.", "This is the lowest state found from five collinear starts. The list's distances and energies, per Fe, are from rougher runs with fewer k-points, on the structure relaxed from parallel spins. With the two compared states relaxed and with the full k-points, this state lies 157 meV per Fe below parallel spins. The list leaves out the state without moments, which lies at +1066."]}}